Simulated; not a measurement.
{"fragment": "Al(CH3)3Cl", "formula": "AlC3H9Cl", "face": "NiAl(110)", "about": "Part of a network of reactions for the thermal atomic layer deposition of NiAl on itself. The slab was cut from the crystal at rev-vdW-DF2's lattice (a = 2.881 Å), and is 6.2 Å thick, with its lowest 50% of atoms held and Al and Ni outermost. In rev-vdW-DF2 it had the lowest surface energy of 8 endings of 5 low-index faces that aren't polar, each in its smallest cell, at chemical potentials midway between those of the film's equilibria with its two neighbouring solids. In rev-vdW-DF2's tests of this slab with Cl, CO and an adatom, a finer k-mesh than the energies' moved an energy of adsorption by up to 0.02 eV (1.2%), a wider cell (where the site was the same) by 0.01 eV (1.1%), and more held layers by 0.04 eV (2.9%), where the percentages are of those energies' mean size.", "method": "Plane-wave PAW DFT. rev-vdW-DF2 made the structures and vibrations, from starts that learned potentials proposed, and r²SCAN+rVV10, optB88-vdW and RPBE are single points on those structures. optB88-vdW is close kin to rev-vdW-DF2, so their agreement shows little, and RPBE has no dispersion, so it binds large fragments too weakly. A star marks what is adsorbed. Each fragment is alone in its cell on a clean face, where a film that grows is crowded and rough. Energies are electronic, with no zero-point energy unless they say so. The slab is Al32Ni32, with its lowest 32 atoms held, in a cell of 0.94 nm² by 25 Å, with a dipole correction. Its k-mesh is 2×2 shifted for structures and 3×3 for energies, which are extrapolated from a Gaussian smearing of 0.2 eV. Each energy had a search for lower electronic states. rev-vdW-DF2's also tested for a magnet, and the other methods have spin only where it found one. Free molecules and solids were relaxed in rev-vdW-DF2 too, in cells and meshes of their own, and each method has one cutoff for them and the slab. Atoms count as bonded within 1.22 times the sum of their covalent radii plus 0.1 Å, and hollows of different stacking aren't told apart. Wavenumbers are with the slab held still, so by the reduced mass the stretch of a bond to one of its atoms is too low, by up to about half where that atom is much the lighter.", "search": "The learned potential PET-MAD relaxed 112 starts, which were made by docking it at random sites. It then tried 96 changes to the lowest. Another learned potential relaxed 144 more starts. DFT relaxed 5 of the proposed structures.", "known_errors": ["Against 9 binding energies of H, O and small molecules on Ru, Rh and Ir, derived from measurements, the mean absolute error was 0.33 eV (29% of the mean size) in rev-vdW-DF2, 0.49 (43%) in r²SCAN+rVV10, 0.33 (29%) in optB88-vdW and 0.29 (25%) in RPBE. In rev-vdW-DF2, all of them were too strong. RPBE's error is mostly that of NH₃ and two alkanes, which it binds too weakly or not at all. In rev-vdW-DF2, 7 differences between them of over 0.2 eV (0.61 on average) were 25% off, and 100% had the right sign. So rev-vdW-DF2 missed our pass mark (0.2 eV and 25%, with differences under 50% off and 85% right in sign). Trends between faces are barely tested. No measured case had a halogen, a precursor or a large ligand, or was on Mo or a compound.", "In all 26 whole reactions that were checked against tabulated enthalpies (of metal halides, carbonyls and RuO₄), all four methods put the way from the gaseous precursor to the film too far uphill, by a mean 1.6 to 1.9 eV a molecule (47% to 57% of the mean size). Their spread doesn't show this error, and how it's shared among the steps is unknown.", "A random 75 early fragments were searched again, about three times as hard and from another seed. In rev-vdW-DF2 that found a state over 0.1 eV lower (3% of a mean formation energy) in 6 of them, by at most 0.8 eV. The larger ones among them had had about 50 to 65 starts on PET-MAD, where later ones have 112."], "first_starts_that_became_something_else_on_PET-MAD": {"Al(CH3)3* + Cl*": 37, "Al(CH3)2Cl* + CH3*": 19, "Al(CH3)2* + CH3* + Cl*": 8}, "formation_energy_eV": {"reaction": "Al(solid) + 3 CH4(g) + HCl(g) → Al(CH3)3Cl* + 2 H2(g)", "rev-vdW-DF2": 0.3, "r²SCAN+rVV10": 0.31, "optB88-vdW": -0.06, "RPBE": 1.47, "range": "1.53 eV, 286% of their mean size (0.37 eV without RPBE)", "signs": "differ"}, "in_rev-vdW-DF2": {"bonded": "C to 1 Al; Cl to 1 Al", "bonds_to_the_slab_Å": {"C10–Al(s)": [2.1], "Cl14–Al(s)": [2.54]}, "own_bonds_Å": {"Al1–C2": 1.95, "Al1–C6": 1.96, "Al1–C10": 2.31, "Al1–Cl14": 2.29}, "bader_charge_e": -0.78, "bader_charges_e": {"Al1": 2.27, "C2": -0.72, "C6": -0.72, "C10": -0.81, "Cl14": -0.86}, "work_function_eV": {"clean": 4.89, "with_it": 4.63}, "largest_move_of_a_slab_atom_Å": 0.21, "poses_and_their_eV_above_it_on_the_structures_mesh": [["C to 1 Al; Cl to 1 Al", 0.0], ["C to 1 Al; Cl to 1 Al", 0.05], ["Cl to 1 Al", 0.06], ["Cl to 1 Al and 1 Ni", 0.15]], "structure_Å": "Al1 0.00 0.00 3.89; C2 -0.59 -1.36 5.16; H3 0.26 -1.85 5.66; H4 -1.19 -2.14 4.68; H5 -1.21 -0.91 5.96; C6 1.12 1.56 4.26; H7 2.10 1.27 4.68; H8 1.31 2.16 3.35; H9 0.64 2.23 4.99; C10 1.09 -1.17 2.22; H11 1.87 -1.55 2.88; H12 1.10 -0.07 2.08; H13 0.10 -1.65 2.32; Cl14 -1.82 0.67 2.66; Al(s) 1.52 -1.58 0.20; Al(s) -1.80 0.78 0.13"}, "run_times": ["a search for a fragment's poses with the learned potential PET-MAD (78 atoms): 553 s on 16 vCPUs (AMD EPYC).", "relaxations with a learned potential, and not DFT (78 atoms): 34 s on one shared H100.", "rev-vdW-DF2 relaxation of a slab, 6 runs (64 to 78 atoms): 23 to 295 s each on 16 vCPUs (AMD EPYC).", "rev-vdW-DF2 single point on a slab, with a search for lower electronic states, 3 runs (64 to 78 atoms): 12 to 245 s each on 16 vCPUs (AMD EPYC).", "r²SCAN+rVV10 single point on a slab, with a search for lower electronic states, 2 runs (64 to 78 atoms): 68 to 137 s each on 16 vCPUs (AMD EPYC).", "optB88-vdW single point on a slab, with a search for lower electronic states, 2 runs (64 to 78 atoms): 25 to 52 s each on 16 vCPUs (AMD EPYC).", "RPBE single point on a slab, with a search for lower electronic states, 2 runs (64 to 78 atoms): 17 to 45 s each on 16 vCPUs (AMD EPYC).", "rev-vdW-DF2 force constants of an adsorbate by finite differences in the DFT code, 3 runs (78 atoms): 292 to 399 s each on 16 vCPUs (AMD EPYC)."]}